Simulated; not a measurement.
{"formula": "La3Ni2Zn4", "space_group": "C2/m", "property": "optical response and colour of a metal", "method": {"name": "r²SCAN", "program": "dft", "known_error": "In our tests on 21 metals, its reflectance near 633 nm missed the measured one by 4 percentage points in the median, but by 19 to 28 in copper, TiN and AuAl₂, and in an earlier test by 38 in VN."}, "notes": ["The spectrum is that of independent particles, without local fields or spin–orbit coupling. The free electrons' damping isn't calculated, but taken as 0.1 eV. The transitions between bands are smeared by 0.1 eV, and their lifetimes, which would smooth peaks and dips, are left out.", "A reflectance is a flat surface's at normal incidence, and the colour is that of its mirror reflection in daylight. They and ε are means over polarisations. The film is free-standing and has that mean ε, and the sunlight is AM1.5G. The sphere is far smaller than the wavelength, and a value for a range is a mean over photon energy.", "r²SCAN misplaces the f levels of La, so the transitions from or to them are unreliable.", "The lowest plasmon is taken as the first energy at which ε₁ rises through zero with an ε₂ under 2, or under 5 if that zero is sharp. The strongest peak of energy loss can lie far higher. Over 8 eV ε₁ often grazes zero, so the plasmon can be many eV wide, and another zero could have counted. Its energy hasn't been tested against measurement."], "structure": {"cell": {"a": 11.174, "b": 4.316, "c": 8.473, "beta": 109.17}, "sites": [["La", "2a", 0, 0, 0], ["La", "4i", 0.3243, 0, 0.3475], ["Ni", "4i", 0.3933, 0, 0.7281], ["Zn", "4i", 0.0457, 0, 0.3756], ["Zn", "4i", 0.2803, 0, 0.9404]], "relaxed_in": "r²SCAN", "starting_structure": "a calculated one from the Alexandria database"}, "values": {"unscreened_plasma_energy_of_free_electrons_eV": 3.98, "least_unscreened_plasma_energy_over_polarisations_eV": 3.44, "polarisation_of_plasmon_and_onset": "in the direction in which the crystal conducts best", "lowest_plasmon_eV": 12.28, "interband_onset_eV": null, "reflectance_percent": {"450 nm": 61, "550 nm": 59, "633 nm": 61, "650 nm": 62}, "permittivity_at_633_nm": {"ε1": -7.6, "ε2": 15}, "interband_ε2": {"0.5 eV": 94, "0.75 eV": 60, "1 eV": 47, "1.25 eV": 30, "1.5 eV": 20, "2 eV": 15, "3 eV": 8.2, "5 eV": 5.2}, "plasmonic_quality_−ε1/ε2_at_633_nm": 0.5, "colour_CIELAB": {"L*": 82, "a*": 2, "b*": -1, "C*": 2}, "sunlight_absorbed_by_an_opaque_piece_percent": 32, "daylight_through_a_10_nm_film_percent": 28, "width_of_hyperbolic_range_eV": 0.0, "absorption_of_a_small_sphere_in_water_um2_per_um3": {"400 to 700 nm": 20, "700 to 1350 nm": 4.6}, "mean_interband_ε2_from_800_to_2500_nm": 46}, "ground_state": {"method": "r²SCAN", "program": "dft", "energy_above_hull_meV_per_atom": 36, "magnetic_order": "none"}, "notes_on_the_results": {"notes": ["The free electrons' plasma energy is 3.98 eV (4.4 along b, 4.0 at 35° from c and 3.4 at 54° from a). The plasmon is given for light polarised in the direction in which the crystal conducts best. That polarisation's ε₁ first rises through zero at 4.82 eV, but with an ε₂ of 4.7 that is too damped to count as a plasmon. With such a loss a zero counts only if its width is under a fifth of its energy, and this one's width is more than that energy. The lowest zero that is sharp, or has little loss, is the plasmon at 12.28 eV.", "Up to 8 eV, the mean ε₂ of the transitions between bands has a local peak of 5.7 at 5.6 eV. For light polarised in the direction in which the crystal conducts best, the ε₂ of the transitions between bands is already over 1 at 0.3 eV, the lowest energy that is looked at, so no onset is given. A clear window, in which it stays under 1 just above the plasmon, is looked for only where the plasmon lies under 5 eV.", "At 633 nm, by axis, ε is −9.5 + 14i along b, −9.4 + 17i nearly perpendicular to the ab plane and −4.0 + 14i at 7° from a. Depending on the polarisation, the reflectance runs from 55 to 65%, a contrast of 10 points.", "The absorption of a small sphere of it in water has no strong, clear peak between 0.5 and 5 eV, but rises to 71 μm² per μm³ by 5 eV. The sphere's plasmon needs ε₁ near −3.5 and a small ε₂.", "From 4.29 eV to 5.76 eV, ε₁ is negative for one polarisation and positive for another. But to count as hyperbolic it has to be larger in size than ε₂ in both, and no such range is 0.05 eV wide. Within that stretch it comes nearest at 4.56 eV, where ε is −1.7 + 4.5i at 51° from c and 0.98 + 4.7i at 32° from a."]}, "run_times": {"this_property": ["r²SCAN single point with independent-particle optics (9 atoms, 375 k-points, 162 bands, k·p interpolation between the k-points): 49 s on 16 vCPUs (AMD EPYC)."]}}